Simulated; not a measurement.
{"formula": "C7H4O2ClF", "space_group": "P-1", "property": "refractive index and optical absorption", "method": {"name": "r²SCAN+rVV10 by independent particles, moved to HSE06's gap, without excitons, local fields, phonons or spin–orbit coupling", "program": "dft", "known_error": "In our tests on three crystals of molecules or rare-gas atoms the refractive index was 6 to 9% too high, partly because their relaxed cells are denser than the measured ones."}, "notes": ["Local fields, which are strong in a molecule or a molecular ion, would lower the index most along its bonds, and can halve the birefringence, though they hardly changed a carbonate's.", "The onsets rest on HSE06's gap, which is too narrow in such crystals, and leave out excitons, which lower a real edge and so take back much of that error, or reverse it. In our two tests, that gap lay 0.3 and 0.4 eV above the measured edge of absorption.", "Coordinates of k are in the reciprocal axes of the conventional cell.", "The remaining notes are on the crystal's structure and ground state.", "In a crystal of molecules, the gap in r²SCAN+rVV10 was typically 35 to 45% narrower than by G₀W₀ in our tests."], "structure": {"cell": {"a": 3.646, "b": 7.672, "c": 11.869, "alpha": 77.06, "beta": 86.29, "gamma": 77.33}, "sites": [["C", "2i", 0.0058, 0.0685, 0.2301], ["C", "2i", 0.0338, 0.3009, 0.7023], ["C", "2i", 0.1245, 0.7629, 0.1891], ["C", "2i", 0.1402, 0.0027, 0.6633], ["C", "2i", 0.1389, 0.9489, 0.1581], ["C", "2i", 0.1625, 0.1842, 0.6276], ["C", "2i", 0.2793, 0.6454, 0.107], ["H", "2i", 0.0162, 0.2121, 0.2056], ["H", "2i", 0.2821, 0.2335, 0.5439], ["H", "2i", 0.2591, 0, 0.0748], ["H", "2i", 0.4347, 0.3618, 0.0338], ["O", "2i", 0.2453, 0.4859, 0.1188], ["O", "2i", 0.4605, 0.727, 0.018], ["Cl", "2i", 0.0866, 0.5233, 0.6534], ["F", "2i", 0.2707, 0.8909, 0.5907]], "relaxed_in": "r²SCAN+rVV10", "starting_structure": "a measured one from the Crystallography Open Database"}, "values": {"refractive_index_at_long_wavelengths": 1.8, "electronic_permittivity": 3.26, "refractive_index_at_589_nm": 1.86, "refractive_index_at_589_nm_by_polarisation": {"at 28° from a": 1.51, "at 38° from c": 1.95, "at 14° from b": 2.06}, "birefringence_at_long_wavelengths": 0.492, "birefringence_at_589_nm": 0.554, "abbe_number": 20, "onset_of_direct_absorption_at_1_per_μm_eV": 4.47, "onset_above_band_gap_eV": 0.17, "onset_of_direct_absorption_at_10_per_μm_eV": 4.49, "direct_absorption_at_589_nm_per_μm": 0, "efficiency_of_an_ideal_solar_cell_0.5_μm_thick_by_direct_absorption_percent": 0.0}, "ground_state": {"method": "r²SCAN+rVV10", "program": "dft", "energy_above_hull_meV_per_atom": 231, "magnetic_order": "none"}, "notes_on_the_results": {"notes": ["Every transition is moved up by 0.77 eV, which makes the least direct gap 4.47 eV, as in HSE06. The band gap in HSE06 is 4.30 eV, and without phonons nothing is absorbed between the two.", "The transition across r²SCAN+rVV10's least direct gap, at the zone-boundary point k = (0, 0.5, 0.5), is allowed: its Kane energy 2|p|²/m is 1.33 eV, as a mean over polarisations. That is summed over the 2 transitions within about 0.03 eV of the lowest.", "Some polarisation reaches 1 per μm at 4.47 eV, and at 4.66 eV all of them do, a spread of 0.18 eV. The first polarisation lies at 40° from c and the last at 35° from a, 88° apart.", "Up to 11 eV, the mean ε₂, smoothed by 0.1 eV, has peaks of 4.7 at 5.1 eV, 4.7 at 5.7 eV, 1.6 at 7.4 eV and 1.4 at 9.5 eV."]}, "run_times": {"this_property": ["HSE06 single point with band energies (30 atoms, 20 k-points, bands at 6 k-points): 11 s on 16 vCPUs (AMD EPYC).", "r²SCAN+rVV10 single point with independent-particle optics (30 atoms, 64 k-points, 134 bands, k·p interpolation between the k-points): 27 s on 16 vCPUs (AMD EPYC).", "r²SCAN+rVV10 single point with independent-particle optics (30 atoms, 64 k-points, 1 k-point for the optics, 47 empty bands): 18 s on 16 vCPUs (AMD EPYC).", "Together these used 15 vCPU-minutes."]}}